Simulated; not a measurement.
{"formula": "SrYAuSe3", "space_group": "C2/m", "property": "orbital make-up of the electronic states", "method": {"name": "r²SCAN+rVV10, with Löwdin's projections of the states", "program": "our DFT code", "known_error": "In our tests on 61 crystals, our DFT code and VASP agreed within 0.05 eV on a centre and 1 point on a share nine times in ten, but another choice of orbitals often changes a share by 10 to 60% of itself, and typically moves a centre by 0.1 eV, or by 0.3 for an early metal's d and 0.7 for a metal's p."}, "notes": ["Our DFT code projects the states on free atoms' orbitals, made orthogonal by Löwdin's method, and our own script averages over energy, so counts and shares are approximate.", "A shell's centre is the mean energy of the middle 80% of its filled states, over all its element's atoms, and its marks are the means around their 10% and 90% points. Its count includes its share of the bonds, so a formally empty shell has one too.", "Energies are from the valence-band top, and states are counted down to −12 eV, or −17 for Y 4d and Se 4p. A shell may have gaps between its marks, so its centre is a mean and needn't be a level. Weight in a distant band can pull a mark far out, and the centre too.", "The shares of the highest filled and the lowest empty state are means over any states that are degenerate with them. Those within 0.3 eV can differ, since a flatter band nearby can outweigh that state.", "The empty d shell of Sr is projected on for the shares, and not for the counts.", "The d shells of Sr and Y are wide enough to take in part of the neighbours' states, so their weight in the filled states can be too high.", "These states are calculated without spin–orbit coupling, which would split Au 5d and Se 4p, and could mix or swap the make-up of the band edges."], "caution": "Some of these results are doubtful; see the notes after them.", "structure": {"cell": {"a": 18.302, "b": 4.072, "c": 8.402, "beta": 101.43}, "sites": [["Sr", "4i", 0.1272, 0, 0.5777], ["Y", "4i", 0.1639, 0, 0.0924], ["Au", "4i", 0.4541, 0, 0.7843], ["Se", "2a", 0, 0, 0], ["Se", "2d", 0, 0.5, 0.5], ["Se", "4i", 0.3133, 0, 0.66], ["Se", "4i", 0.3256, 0, 0.1387]], "relaxed_in": "r²SCAN+rVV10", "starting_structure": "a calculated one from the Open Quantum Materials Database"}, "values": {"filled_shells": {"Y 4d": {"electrons_per_atom": 1.8, "centre_eV": null, "lower_mark_eV": null, "upper_mark_eV": -1.7}, "Au 5d": {"electrons_per_atom": 9.7, "centre_eV": -3.98, "lower_mark_eV": -5.2, "upper_mark_eV": -1.9}, "Se 4p": {"electrons_per_atom": 4.9, "centre_eV": -2.97, "lower_mark_eV": -5.1, "upper_mark_eV": -1.3}}, "shares_within_0.3_eV_of_the_valence_band_top_percent": {"Se 4p": 63, "Au 5d": 27, "Y 4d": 5, "Sr 4d": 2, "the rest": 4}, "shares_within_0.3_eV_of_the_conduction_band_bottom_percent": {"Se 4p": 25, "Sr 4d": 8, "Au 5d": 5, "Y 4d": 3, "the rest": 59}, "shares_of_the_highest_filled_state_percent": {"Se 4p": 66, "Au 5d": 27, "Y 4d": 4, "Sr 4d": 1, "the rest": 1}, "shares_of_the_lowest_empty_state_percent": {"Se 4p": 18, "Sr 4d": 9, "Au 5d": 4, "Y 4d": 1, "the rest": 68}}, "ground_state": {"method": "r²SCAN+rVV10", "program": "our DFT code", "energy_above_hull_meV_per_atom": 85, "magnetic_order": "none"}, "notes_on_the_results": {"notes": ["Part of Y 4d lies far down, among the s bands, which pull its lower mark down to −11.4 eV, and can pull its centre too, which comes out at −3.87 eV, so neither is given as a value.", "The rest of the states lies in shells that aren't named, such as most elements' outer s, or in no orbital, as between the atoms. At the conduction-band bottom it is so large that the named shells are a poor description. Most metals' empty p shells aren't projected on, so their neighbours' counts and shares take in part of that weight.", "The remaining notes are on the crystal's structure and ground state.", "In r²SCAN+rVV10, a gap as narrow as this crystal's is often half the real one, or less."]}, "run_times": {"this_property": ["Our DFT code, r²SCAN+rVV10 single point with density of states, 2 runs (12 atoms, 405 k-points, 1,372-point k-mesh for the density of states): 66 s to 2.2 min each on 16 vCPUs.", "Of these, the runs added for the analysis of the shells (methods run: r²SCAN+rVV10) used 18 vCPU-minutes.", "Of these, the runs added for the analysis of the band edges (methods run: r²SCAN+rVV10) used 36 vCPU-minutes.", "A calculation may also rest on runs that weren't added for it."]}}